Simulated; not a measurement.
{"formula": "Ca2Pt6AlB", "space_group": "R-3m", "property": "orbital make-up of the electronic states", "method": {"name": "r²SCAN, with Löwdin's projections of the states", "program": "our DFT code", "known_error": "In our tests on 61 crystals, our DFT code and VASP agreed within 0.05 eV on a centre and 1 point on a share nine times in ten, but another choice of orbitals often changes a share by 10 to 60% of itself, and typically moves a centre by 0.1 eV, or by 0.3 for an early metal's d and 0.7 for a metal's p."}, "notes": ["Our DFT code projects the states on free atoms' orbitals, made orthogonal by Löwdin's method, and our own script averages over energy, so counts and shares are approximate.", "A shell's centre is the mean energy of the middle 80% of its filled states, over all its element's atoms, and its marks are the means around their 10% and 90% points. Its count includes its share of the bonds, so a formally empty shell has one too.", "Energies are from the Fermi level, and states are counted down to −12 eV, or −17 for Al 3p and B 2p. A shell may have gaps between its marks, so its centre is a mean and needn't be a level. Weight in a distant band can pull a mark far out, and the centre too.", "Densities of states are of both spins, and are converged to about 5%, except beside narrow peaks and in dips. Those at the Fermi level are averaged over about 0.1 eV, so beside a steep edge they take in its tail.", "The rest of the states lies in shells that aren't named, such as most elements' outer s, or in no orbital, as between the atoms. Most metals' empty p shells aren't projected on, so their neighbours' counts and shares take in part of that weight.", "The empty d shell of Ca is projected on for the shares, and not for the counts.", "The d shell of Ca is wide enough to take in part of the neighbours' states, so its weight at the Fermi level can be too high.", "These states are calculated without spin–orbit coupling, which would split Pt 5d."], "values": {"filled_shells": {"Pt 5d": {"electrons_per_atom": 9.1, "centre_eV": -3.15, "lower_mark_eV": -5.5, "upper_mark_eV": -1.4}, "Al 3p": {"electrons_per_atom": 2.4, "centre_eV": -3.58, "lower_mark_eV": -6.4, "upper_mark_eV": -1.0}, "B 2p": {"electrons_per_atom": 2.7, "centre_eV": -5.18, "lower_mark_eV": -7.6, "upper_mark_eV": -0.8}}, "states_at_the_fermi_level_per_eV_per_atom": 0.38, "mean_states_per_eV_per_atom_in_ranges_from_the_fermi_level": {"−1.5 to 0 eV": 0.61, "−0.3 to 0 eV": 0.36, "0 to 0.3 eV": 0.34, "0 to 1.5 eV": 0.25}, "shares_at_the_fermi_level_percent": {"Pt 5d": 43, "Al 3p": 12, "B 2p": 10, "Ca 3d": 9, "the rest": 27}, "states_at_the_fermi_level_per_eV_per_atom_of_its_element": {"Ca 3d": 0.16, "Pt 5d": 0.27, "Al 3p": 0.47, "B 2p": 0.37}}, "structure": {"cell": {"a": 5.638, "c": 19.224}, "sites": [["Ca", "6c", 0, 0, 0.2898], ["Pt", "18h", 0.1593, 0.8407, 0.103], ["Al", "3a", 0, 0, 0], ["B", "3b", 0, 0, 0.5]], "relaxed_in": "r²SCAN", "starting_structure": "a calculated one from the Alexandria database"}, "ground_state": {"method": "r²SCAN", "program": "our DFT code", "energy_above_hull_meV_per_atom": 91, "magnetic_order": "none"}, "notes_on_the_results": {"notes": ["Within 1.5 eV of the Fermi level the density of states, per eV and atom and averaged over about 0.1 eV, is highest (1.52) at −1.40 eV. Within 1.5 eV of the Fermi level it is lowest (0.17) at +0.85 eV."]}, "run_times": {"this_property": ["Our DFT code, r²SCAN single point with density of states, 2 runs (10 atoms, 8×8×8 k-mesh, 14×14×14 k-mesh for the density of states): 34 to 47 s each on 16 vCPUs (Intel Xeon).", "Of these, the runs added for the analysis of the shells (methods run: r²SCAN) used 9.1 vCPU-minutes.", "Of these, the runs added for the analysis of the Fermi level (methods run: r²SCAN) used 13 vCPU-minutes.", "A calculation may also rest on runs that weren't added for it."]}}